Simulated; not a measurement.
{"formula": "Ba3Mn2S6", "space_group": "I4/mmm", "property": "lattice thermal conductivity", "of": {"temperature_K": 600}, "method": {"name": "the phonons' Boltzmann equation with three-phonon, four-phonon and isotope scattering but none by electrons or spins, and wave-like tunnelling between branches, on forces from r²SCAN+rVV10", "program": "The DFT code, phono3py 4.13 and FourPhonon 1.3, with our own scripts for the force constants", "known_error": "In our tests near 300 K, some in PBEsol, crystals that were too anharmonic for this method or had imaginary modes came out at 0.3 to 4 times the measured value."}, "notes": ["The crystal is taken as perfectly ordered, and any mixing of its elements on one kind of site, as in a solid solution, would usually lower the conductivity, and greatly if their masses differ widely.", "An element's sites are numbered in the order in which the structure lists them.", "The supercells' electrons are smeared by 0.2 eV, which weakens any anomaly that comes from the Fermi surface.", "Wavevectors q are in the reciprocal axes of the conventional cell.", "The remaining notes are on the crystal's structure and ground state.", "Without a U, r²SCAN+rVV10 can turn an insulating sulfide or selenide with moments into a metal, as r²SCAN did GaV₄S₈ in our tests, though most such metals had no gap in HSE06 either.", "r²SCAN+rVV10 can give a metal moments that are too large, or that the real one lacks, and can choose the wrong order."], "caution": "Some of these results are doubtful; see the notes after them.", "values": {"conductivity_W_per_m_K": null}, "structure": {"cell": {"a": 4.688, "c": 25.174}, "sites": [["Ba", "2a", 0, 0, 0], ["Ba", "4e", 0, 0, 0.1776], ["Mn", "4e", 0, 0, 0.3942], ["S", "4e", 0, 0, 0.3023], ["S", "8g", 0, 0.5, 0.0848]], "relaxed_in": "r²SCAN+rVV10", "starting_structure": "a calculated one from the Alexandria database"}, "ground_state": {"method": "r²SCAN+rVV10", "program": "dft", "energy_above_hull_meV_per_atom": 34, "magnetic_order": "antiferromagnetic", "kind_of_order_is_decided_in_this_method": false}, "notes_on_the_results": {"notes": ["The conductivity isn't settled, since in displacements as large as thermal motion's at 600 K the cubic forces are 30.8% of the harmonic ones, and we trust force constants of the lattice at rest only up to 30%. Its phonons' widths are on average 6.2% of their frequencies. The fitted force constants give no imaginary phonon.", "The solution itself came to 1.00 W/(m K), as a mean over directions. That and the figures below may be far off, and count as no values. In our tests, crystals that were too anharmonic mostly came out at 0.4 to 0.9 times their measured conductivities, but CuI at 4 times. The force constants were fitted to the forces in 42 randomly displaced supercells, without the long-range forces of Born charges, which need a gap.", "By direction, the solution came to 1.15 W/(m K) in the plane of a and b, and 0.69 along c.", "The forces are those of the antiferromagnetic state that was calculated, at 0 K. Heat that the spins carry is left out, and so is their scattering of phonons. That scattering would lower the lattice's part, above all where the spins are disordered. In r²SCAN+rVV10 the crystal has no gap, or one of under 0.1 eV. Heat that electrons carry, which is most of a good metal's, is left out, and so is their scattering of phonons. In our test, InAs, InSb and black phosphorus, whose calculated gaps are under 0.1 eV, came within 13% of their measured conductivities. Cu, TiC and θ-TaN came within 15% of the lattice's part in published calculations that have that scattering, but W was 4 times as high. Al was about 2 to 3.5 times as high as published even without it. TiN, HfN, TaC and NbC, which were checked for their high values, were 4 to 9 times as high as published lattice parts.", "The heat capacity is 1.62 MJ/(m³ K). In displacements as large as classical thermal motion's, the cubic forces are 31% of the harmonic ones. The strongest bonds set that figure, which says little of a loosely held atom. Over all the modes, most of which carry little heat, the phonons' widths are on average 6.2% of their frequencies. Four-phonon collisions make 14% of the scattering of those that carry the heat.", "Half of the heat is carried by phonons below 51 cm⁻¹, and nine tenths below 201, in a spectrum that reaches 347. Half is carried by free paths of over 5.8 nm, in modes that hold 1.6% of the heat capacity. Half is carried by phonons that are faster than 2.1 km/s, and half by those that live longer than 2.7 ps. These medians follow whichever modes still carry the heat, so more scattering can raise them.", "By frequency, in steps of 25 cm⁻¹ from zero, the shares of the heat are 19, 30, 20, 6, 3, 3, 4, 4, 4 and 2%, with 4% above 250. By branch, counted from the lowest at each wavevector, the first 6 carry 17, 21, 18, 5, 8 and 1%, and the other 27 together 29%.", "These are the 8 modes with the largest shares of the heat on this mesh of 726 wavevectors, each with its number of equivalent wavevectors, its frequency, speed and lifetime, and their joint share: branch 3 at q = (1/11, 0, 1/3), ×8, 34 cm⁻¹, 4.1 km/s, 6.9 ps, 3.9%; branch 3 at q = (0, 0, 1/3), ×2, 20 cm⁻¹, 4.4 km/s, 30 ps, 3.5%; branch 3 at q = (1/11, 0, 0), ×4, 29 cm⁻¹, 4.2 km/s, 8.1 ps, 3.1%; branch 1 at q = (1/11, 0, 1/3), ×8, 19 cm⁻¹, 2.4 km/s, 13 ps, 2.5%; branch 2 at q = (1/11, 0, 1/3), ×8, 20 cm⁻¹, 2.5 km/s, 10 ps, 2.2%; branch 3 at q = (1/11, 1/11, 1/3), ×8, 45 cm⁻¹, 4.0 km/s, 4.6 ps, 2.1%; branch 1 at q = (1/11, 0, 0), ×4, 14 cm⁻¹, 2.2 km/s, 18 ps, 2.0%; branch 2 at q = (1/11, 1/11, 1/3), ×8, 24 cm⁻¹, 2.5 km/s, 9.7 ps, 1.7%. The modes nearest Γ also stand for the longer waves that the mesh misses, so their shares, and those of the lowest frequencies, depend on the mesh.", "It would be 17% higher without four-phonon scattering, the same with one isotope of each element, and 1% lower by relaxation times, which treat every collision as resisting the flow. Tunnelling between modes gives 18% of it, or 0.17 W/(m K), which is left out of the shares of the heat above. Our own correction for the longest sound waves, which phono3py's mesh samples poorly, gives 8% of the conductivity. In grains of 100 nm, whose walls scatter every phonon, it is 0.89 W/(m K), or 89% as much. That includes 0.17 W/(m K) of tunnelling, which was calculated again with the walls' scattering added to the modes' widths. Of the heat in those grains, tunnelling aside, half is carried below 57 cm⁻¹ and nine tenths below 209, and the lowest three branches carry 52%. With tunnelling, the conductivity within such a grain is 1.06 W/(m K) along a, 1.06 along b and 0.55 along c. Tunnelling isn't calculated again for the mean values without four-phonon scattering and with one isotope of each element, but is held at 0.17 W/(m K).", "By the fitted force constants, the lowest optical mode at Γ is 46 cm⁻¹, moving the atoms mostly perpendicular to c, with 59% of its kinetic energy on Ba (59% on Ba2), 22% on S (12% on S2) and 20% on Mn; and the lowest mode of the waves that double the cell, at the zone-boundary point q = (0, 0, 1), is 25 cm⁻¹, moving the atoms mostly perpendicular to c, with 59% of its kinetic energy on Ba (31% on Ba2 and 28% on Ba1), 26% on S (20% on S2) and 15% on Mn. Under 40 cm⁻¹ the fit can be off by tens of cm⁻¹, and can hide a weak instability. A mode can be low because its atoms are heavy, so these shares needn't show which atom is held most loosely.", "At 600 K its phonons are strongly damped. Heat then also shifts their frequencies, which is left out, and can change the value by a third or more.", "A separate calculation of its harmonic spectrum, by frozen waves, found no imaginary mode at its own wavevectors.", "The remaining notes are on the crystal's structure and ground state.", "The magnetic order is undecided, since the lowest states are too close to rank with confidence."]}, "run_times": {"this_property": ["Drawing of randomly displaced supercells: 2 s on 4 vCPUs (Intel Xeon).", "r²SCAN+rVV10 single point, 46 runs (spin-polarised): from 38 s (66 atoms, 12 k-points) to 6.6 min (110 atoms, 32 k-points) on 16 vCPUs (AMD EPYC), summing to 72 min.", "phono3py and FourPhonon, phonon Boltzmann transport with three-phonon scattering and randomly sampled four-phonon processes, after a fit of force constants to given forces (11 atoms, 726 three-phonon q-points): 2.9 min on 16 vCPUs (AMD EPYC).", "Together these used 20 vCPU-hours."]}}